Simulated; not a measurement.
{"formula": "MgGeI4", "space_group": "C2/m", "property": "spin–orbit splittings at the band edges", "method": {"name": "r²SCAN with spin–orbit coupling", "program": "dft", "known_error": "In our tests on 11 semiconductors with no atom heavier than tellurium, r²SCAN's split-off energies were typically 5% under the measured ones (in Carrier and Wei, arXiv:cond-mat/0403409), while its gaps are usually too narrow, and its spin splittings have had only one test against measurement (Sakano et al., arXiv:1205.3005)."}, "notes": ["The bands, and so the gap, were made self-consistent with spin–orbit coupling, with no atom moved.", "The crystal has an inversion, which with time reversal keeps every level twofold, so no band's spins are split.", "Coordinates of k are in the reciprocal axes of the conventional cell.", "The remaining notes are on the crystal's structure and ground state.", "The gap of a halide in r²SCAN+rVV10 is typically 25 to 35% too narrow, by our tests.", "With spin–orbit coupling a gap in r²SCAN+rVV10 is usually too narrow, so it needn't be nearer the real one than the gap without."], "values": {"r²SCAN_gap_without_the_coupling_eV": 2.55, "r²SCAN_gap_with_the_coupling_eV": 2.44, "valence_top_at": "zone-boundary point k = (0, 0, 0.5)", "conduction_bottom_at": "zone-boundary point k = (0, 0, 0.5)", "valence_spin_splitting_meV": 0, "valence_spin_splitting_coefficient_α_eV_Å": 0, "conduction_spin_splitting_meV": 0, "conduction_spin_splitting_coefficient_α_eV_Å": 0}, "structure": {"cell": {"a": 15.551, "b": 4.188, "c": 7.291, "beta": 117.81}, "sites": [["Mg", "2a", 0, 0, 0], ["Ge", "2d", 0, 0.5, 0.5], ["I", "4i", 0.1247, 0, 0.7985], ["I", "4i", 0.3775, 0, 0.7173]], "relaxed_in": "r²SCAN+rVV10", "starting_structure": "a calculated one from the Alexandria database"}, "ground_state": {"method": "r²SCAN+rVV10", "program": "dft", "energy_above_hull_meV_per_atom": 3, "magnetic_order": "none"}, "notes_on_the_results": {"notes": ["Without the coupling, neither edge is a threefold level that lies clear of the other bands, so no split-off energy is given."]}, "run_times": {"this_property": ["r²SCAN single point, 2 runs (6 atoms): 4 s (48 k-points) and 11 s (200 k-points) on 4 vCPUs.", "r²SCAN single point with band energies, 3 runs (6 atoms, 48 k-points): from 5 s (bands at 15 k-points) to 8 s (bands at 92 k-points) on 4 vCPUs (AMD EPYC), summing to 19 s.", "r²SCAN+SOC single point with band energies (6 atoms, 48 k-points, with a search for the band edges over many further k-points): 21 s on 16 vCPUs (Intel Xeon).", "Together these used 7.9 vCPU-minutes."]}}